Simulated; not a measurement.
{"formula": "NaYb(BH4)4", "space_group": "C2/c", "property": "refractive index and optical absorption", "method": {"name": "r²SCAN by independent particles, moved to HSE06's gap, without excitons, local fields, phonons or spin–orbit coupling", "program": "dft", "known_error": "We have no test on compounds of ytterbium, and in our tests on 54 other crystals with direct gaps over 1.2 eV, it missed the refractive index measured below the gap by 3% on average."}, "notes": ["Spin–orbit coupling, which is left out, splits a partly filled f shell, and may change the gap and this spectrum markedly.", "The onsets share the error of HSE06's gap. We have no test on such magnets, and in our tests on 44 magnetic insulators of 3d metals HSE06 missed the measured gap by 0.7 eV on average.", "Coordinates of k are in the reciprocal axes of the conventional cell.", "The remaining notes are on the crystal's structure and ground state.", "r²SCAN binds trivalent Yb too weakly, by about 0.6 eV for each Yb atom beyond its usual error, and divalent YbCl₂ by 0.4, in our tests against measurement. It also puts Yb's filled 4f levels too high, which narrows the gap of a compound of divalent Yb or closes it.", "Beside the open 4f shell of trivalent Ce, Eu or Yb, the gap in r²SCAN usually opens at the 4f levels, and was 4 to 8 times too narrow in our tests on five oxides.", "With spin–orbit coupling a gap in r²SCAN is usually too narrow, so it needn't be nearer the real one than the gap without.", "r²SCAN can choose the wrong magnetic order, or give one to a crystal that really has none."], "caution": "Some of these results are doubtful; see the notes after them.", "values": {"refractive_index_at_long_wavelengths": 1.5, "electronic_permittivity": 2.25, "refractive_index_at_589_nm": 1.51, "birefringence_at_long_wavelengths": 0.008, "birefringence_at_589_nm": 0.009, "abbe_number": 59, "onset_of_direct_absorption_at_1_per_μm_eV": 4.31, "onset_above_band_gap_eV": 0.02, "onset_of_direct_absorption_at_10_per_μm_eV": 5.63, "direct_absorption_at_589_nm_per_μm": 0, "efficiency_of_an_ideal_solar_cell_0.5_μm_thick_by_direct_absorption_percent": 0.0}, "structure": {"cell": {"a": 8.362, "b": 11.994, "c": 8.875, "beta": 90.49}, "sites": [["Na", "4a", 0, 0, 0], ["Yb", "4e", 0, 0.3521, 0.25], ["B", "8f", 0.0174, 0.2338, 0.4697], ["B", "8f", 0.2381, 0.4677, 0.2382], ["H", "8f", 0.011, 0.332, 0.9987], ["H", "8f", 0.0349, 0.1801, 0.5824], ["H", "8f", 0.0934, 0.2013, 0.1117], ["H", "8f", 0.1304, 0.494, 0.6585], ["H", "8f", 0.1397, 0.2342, 0.3928], ["H", "8f", 0.1421, 0.0226, 0.2697], ["H", "8f", 0.1881, 0.464, 0.3683], ["H", "8f", 0.2394, 0.1298, 0.8006]], "relaxed_in": "r²SCAN", "starting_structure": "a measured one from the Crystallography Open Database"}, "ground_state": {"method": "r²SCAN", "program": "dft", "energy_above_hull_meV_per_atom": 36, "magnetic_order": "ferromagnetic", "kind_of_order_is_decided_in_this_method": false}, "notes_on_the_results": {"notes": ["The shift to HSE06's gap, of 3.46 eV, is probably set by d or f levels. It would then be false for the other transitions, and this spectrum far from the real one.", "Every transition is moved up by 3.46 eV, which makes the least direct gap 4.30 eV, as in HSE06. That is also its band gap, to within 0.02 eV.", "The transition across r²SCAN's least direct gap, at a point near k = (0.18, 0.99, −0.19), is forbidden or nearly so: its Kane energy 2|p|²/m is under 0.01 eV. No transition at that point up to 3.0 eV higher has a mean Kane energy of 1 eV.", "The polarisations' onsets lie close together: their spread, from where one reaches 1 per μm to where all do, is 0.02 eV.", "Up to 11 eV, the mean ε₂, smoothed, has a peak of 0.43 at 5.7 eV.", "The shift exceeds the gap that it corrects, so the strength of the absorption near the edge is uncertain. Where that absorption is strong, the index is uncertain too, even at long wavelengths. In a magnet one shift for all transitions is crude, and those within an ion's own shell, which colour many such crystals, are missing. r²SCAN misplaces the f levels of Yb, so the transitions from or to them are unreliable.", "The remaining notes are on the crystal's structure and ground state.", "The crystal's relaxation began in space group Cmcm with 44 atoms in the primitive cell, and didn't keep that symmetry.", "The magnetic order is undecided, since the lowest states are too close to rank with confidence.", "The gap depends on the order: in r²SCAN and on the same k-points, another state, with opposed spins and no net moment, has a gap that is 0.07 eV wider."]}, "run_times": {"this_property": ["HSE06 single point with band energies (44 atoms, 3×3×3 k-mesh, bands at 11 k-points, spin-polarised): 15 min on 32 vCPUs (AMD EPYC).", "r²SCAN single point with independent-particle optics, 2 runs (44 atoms, 90 k-points, spin-polarised): 2.1 min (1 k-point for the optics, 63 empty bands) and 16 min (118 empty bands) on 16 vCPUs (AMD EPYC).", "Together these used 13 vCPU-hours."]}}